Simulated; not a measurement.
{"formula": "CsHgPd2F8", "space_group": "P-1", "property": "magnetic ground state among collinear orders", "method": {"name": "r²SCAN", "program": "dft", "known_error": "On insulators without a U in our tests, it told rightly whether a magnet has a net moment or is an antiferromagnet in 124 of 135, missed measured ordered moments by 0.4 μB on average, and gave an order to 9 of 22 that really have none. Its competing phases and elements may have used any of our builds. Put on one zero, their energies agreed within 0.13 meV per atom in nine of ten, but about one magnetic run in fifty ended in another state."}, "notes": ["The moments are spins alone, and a site's is that within a sphere whose radius is about 0.4 of its atom's shortest bond.", "A label such as F3 counts that element's sites, in the structure's order.", "The values with spin–orbit coupling rest on a further run, with no atom moved and the spins started along c. All the others leave it out."], "caution": "Some of these results are doubtful; see the notes after them.", "structure": {"cell": {"a": 4.445, "b": 5.182, "c": 9.328, "alpha": 94.08, "beta": 89.21, "gamma": 97.79}, "sites": [["Cs", "1a", 0, 0, 0], ["Hg", "1b", 0, 0, 0.5], ["Pd", "2i", 0.4878, 0.5086, 0.3045], ["F", "2i", 0.111, 0.2656, 0.3188], ["F", "2i", 0.1382, 0.2467, 0.7119], ["F", "2i", 0.4047, 0.7182, 0.4824], ["F", "2i", 0.4343, 0.6701, 0.8762]], "relaxed_in": "r²SCAN", "starting_structure": "a calculated one from the Alexandria database"}, "values": {"magnetic_order": "ferromagnetic", "kind_of_order_is_decided_in_this_method": false, "net_moment_μB_per_formula_unit": 1.0, "magnetisation_T": 0.055, "site_moments_μB": {"Pd": 0.3, "F3": 0.07}, "with_spin_orbit": {"sizes_of_spin_moments_μB": {"Pd": 0.28}, "net_spin_moment_μB_per_formula_unit": 0.97}, "without_it_on_the_same_k_points": {"sizes_of_spin_moments_μB": {"Pd": 0.29}, "net_spin_moment_μB_per_formula_unit": 1.0}, "list_of_orders": [{"order": "parallel spins", "energy_meV_per_magnetic_atom": 0}, {"order": "spins opposed in none of the Pd–Pd pairs at 3.66 Å, all at 4.44 Å, none at 5.18 Å and none at 5.67 Å", "energy_meV_per_magnetic_atom": 0.0}, {"order": "spins opposed in none of the Pd–Pd pairs at 3.66 Å, all at 4.44 Å, all at 5.18 Å and none at 5.67 Å", "energy_meV_per_magnetic_atom": 0.1}, {"order": "spins opposed in none of the Pd–Pd pairs at 3.66 Å, all at 4.44 Å, none at 5.18 Å and all at 5.67 Å", "energy_meV_per_magnetic_atom": 0.1}, {"order": "spins opposed in all of the Pd–Pd pairs at 3.66 Å, none at 4.44 Å, none at 5.18 Å and none at 5.67 Å", "energy_meV_per_magnetic_atom": 64}]}, "ground_state": {"method": "r²SCAN", "program": "dft", "energy_above_hull_meV_per_atom": 89}, "notes_on_the_results": {"notes": ["By their coarse meshes of k-points, the list's energies can be several meV off.", "The magnetic order is undecided, since the lowest states are too close to rank with confidence. One of them has opposed spins and no net moment, and the values are for another.", "This is the lowest state found from 24 collinear starts. The list's distances and energies, per Pd, are from rougher runs with fewer k-points, on the structure relaxed from parallel spins. With the full k-points, and relaxed only where that promised a gain, the best other state lies within 0.1 meV per Pd of it. The gap depends on the order: in r²SCAN and on the same k-points, another state, with opposed spins and no net moment, has a gap that is 0.08 eV wider. The list leaves out further states, from +0.1 up. In the list, the state at +64 is a metal.", "In r²SCAN, a gap as narrow as this crystal's is often half the real one, or less."]}}